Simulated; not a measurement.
{"formula": "YbRu3B2", "space_group": "P6/mmm", "property": "electric field gradients and quadrupole couplings", "method": {"name": "r²SCAN", "program": "dft", "known_error": "In our tests on 74 crystals, none a known magnet or with a U, 83 quadrupole couplings lay typically 10% from the measured ones, but small ones can be far off, and in four salts with nearly degenerate d orbitals Fe's Mössbauer splittings were mostly 1.6 to 3 times too large."}, "notes": ["The gradients are for atoms at rest. Vzz is the tensor's principal value of largest size. A coupling is the size of eQVzz/h, for the isotope's tabulated quadrupole moment Q (Stone, IAEA, INDC(NDS)-0833, 2021).", "Spin–orbit coupling is left out, which can move the gradients at and beside Yb. In our tests it moved some heavy elements' by next to nothing, and Bi's in Bi₂Se₃ by over half.", "The gradients are those of the magnetic state, whose order, uneven filling of the orbitals or slight distortion can give a site a gradient or an asymmetry that the structure's symmetry forbids. Where it makes a site's atoms differ, the largest is given. An NQR line leaves out the hyperfine field of that order, which would split it.", "The remaining notes are on the crystal's structure and ground state.", "r²SCAN binds trivalent Yb too weakly, by about 0.6 eV for each Yb atom beyond its usual error, and divalent YbCl₂ by 0.4, in our tests against measurement. It also puts Yb's filled 4f levels too high, which narrows the gap of a compound of divalent Yb or closes it.", "r²SCAN can give a metal moments that are too large, or that the real one lacks, and can choose the wrong order."], "caution": "Some of these results are doubtful; see the notes after them.", "structure": {"cell": {"a": 5.487, "c": 2.98}, "sites": [["Yb", "1a", 0, 0, 0], ["Ru", "3g", 0.5, 0, 0.5], ["B", "2c", "1/3", "2/3", 0]], "relaxed_in": "r²SCAN", "starting_structure": "a measured one from the Crystallography Open Database"}, "values": {"sites": {"Yb": {"Vzz_1e21_V_per_m2": null}, "Ru": {"Vzz_1e21_V_per_m2": 6.79, "asymmetry": 0.93, "isotope": "101Ru", "quadrupole_coupling_size_MHz": 75.6, "highest_NQR_line_MHz": 20.2}, "B": {"Vzz_1e21_V_per_m2": -0.16, "asymmetry": 0.0, "Vzz_axis": "along c", "isotope": "11B", "quadrupole_coupling_size_MHz": 0.152, "highest_NQR_line_MHz": 0.076}}}, "ground_state": {"method": "r²SCAN", "program": "dft", "energy_above_hull_meV_per_atom": 0, "magnetic_order": "ferromagnetic", "kind_of_order_is_decided_in_this_method": false}, "notes_on_the_results": {"notes": ["In 10²¹ V/m², Vzz comes out as +2.15 (asymmetry 0.00) at Yb. That isn't given as a value, since the f shell may be partly filled, and this calculation can't be relied on for which of its orbitals are filled.", "By Löwdin's projections, B's p orbital along the axis of Vzz holds 0.83 electrons, and the two across it 0.83 each on average. These counts move charge from anions to cations, so they compare only between sites with like neighbours, and to about 0.03 electron. In our tests an imbalance of under 0.2 electron followed the gradient poorly.", "At Ru, a coarser mesh of k-points may change the gradient by up to a quarter, or by 0.04 × 10²¹ V/m² where it is small.", "Where the asymmetry is near 1, Vzz's sign and axis say little.", "The remaining notes are on the crystal's structure and ground state.", "The magnetic order is undecided, since the lowest states are too close to rank with confidence.", "Spin–orbit coupling takes the ground state's density of states at the Fermi level from 0.98 to 1.40 per eV per atom. So large a change may come from a sharp peak, and is then unreliable."]}, "run_times": {"this_property": ["r²SCAN single point with electric field gradients (6 atoms, 6,075 k-points, spin-polarised): 56 s on 16 vCPUs (AMD EPYC).", "r²SCAN single point with electric field gradients (6 atoms, 3,024 k-points, spin-polarised): 2.8 min on 4 vCPUs (AMD EPYC).", "r²SCAN single point (6 atoms, 2,000 k-points, spin-polarised): 6.8 min on 4 vCPUs (AMD EPYC).", "Together these used 53 vCPU-minutes."]}}